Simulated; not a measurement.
{"formula": "LaNiSi2", "space_group": "Cmcm", "property": "surface energy and work function", "of": {"face": "(0 1 0)", "terminations": ["half a plane of La, with Ni at 1.23 Å beneath it as cut", "half a plane of La, with Si at 1.12 Å beneath it as cut"]}, "method": {"name": "r²SCAN on a slab", "program": "dft", "known_error": "In our r²SCAN tests, work functions were 0.2 eV too low on average and up to 0.7 (37 faces of 16 crystals), and five elements' mean surface energies within 21% of measurement; compounds' are untested."}, "notes": ["The slab has no spin, so any moment that Ni would take up at the face is left out.", "The surface stress is rough: in our test on one face of a metal, it went from 0.8 to 1.9 N/m with the mesh and the thickness.", "The cut leaves half of one plane on each side, and a face that ends in a whole plane can have very different values.", "The cut breaks 28.9 La–Si (3.13 to 3.25 Å), 11.5 La–Ni (3.19 Å) and 5.8 Ni–Si (2.35 Å) bonds per nm², for the two new faces together.", "The slab's two sides differ, so its energy and stress are their means, and any pair of numbers is in the order of the terminations.", "The slab is bare and stoichiometric. A learned potential (PET-OMat) chose its cut and starting positions, from which r²SCAN relaxed it, with its middle held. A reconstruction may have been missed, and no other thickness was tried."], "structure": {"cell": {"a": 4.229, "b": 16.627, "c": 4.095}, "sites": [["La", "4c", 0, 0.108, 0.25], ["Ni", "4c", 0, 0.3177, 0.25], ["Si", "4c", 0, 0.4591, 0.25], ["Si", "4c", 0, 0.75, 0.25]], "relaxed_in": "r²SCAN", "starting_structure": "a calculated one from the Materials Project", "slab": {"atoms": 32, "thickness_A": 16.6, "surface_cell": {"a": 5.89, "b": 5.89, "gamma": 88.2}}}, "values": {"mean_surface_energy_J_per_m2": 1.64, "work_function_eV": [1.67, 2.15], "mean_tensile_surface_stress_averaged_over_directions_N_per_m": 0.8, "outer_atoms_move_out_from_slab_middle_A": [{"La": -0.35}, {"La": -0.18}]}, "ground_state": {"method": "r²SCAN", "program": "dft", "energy_above_hull_meV_per_atom": 0, "magnetic_order": "none"}, "notes_on_the_results": {"notes": ["Another cut of this face gives 1.76 J/m², as the mean of its two sides."]}, "run_times": {"this_property": ["The learned potential PET-OMat, first guess at the structure, which DFT may not use (8 atoms): 8 s on 4 vCPUs (Intel Xeon).", "The learned potential PET-OMat, screening and relaxations of candidate slabs, 4 runs (at most 112 atoms): from 19 s (1 face) to 2.7 min (13 faces) on 16 vCPUs, summing to 4.0 min.", "r²SCAN relaxation in a fixed cell, 4 runs (cell with vacuum): from 23 s (16 atoms, 81 k-points, 5 steps) to 45 s (32 atoms, 49 k-points, 6 steps) on 16 vCPUs (AMD EPYC), summing to 2.1 min.", "r²SCAN single point, 8 runs: from 21 s (8 atoms, 1,456 k-points) to 41 s (32 atoms, 100 k-points, cell with vacuum) on 16 vCPUs (AMD EPYC), summing to 3.8 min.", "Together these used 2.7 vCPU-hours.", "These runs were for 4 cuts of its faces together."]}}